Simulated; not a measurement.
{"formula": "Ti4Mo2Zn3C3", "space_group": "C2/c", "property": "relaxed structure and formation energy", "method": {"name": "r²SCAN", "program": "dft", "known_error": "On alloys and other crystals with few anions or none in our tests, it missed measured formation enthalpies by 0.05 eV per atom and volumes by 1.5% on average. Its competing phases and elements may have used any of our builds. Put on one zero, their energies agreed within 0.13 meV per atom in nine of ten, but about one magnetic run in fifty ended in another state."}, "notes": ["A learned potential took the relaxation's first steps, and DFT finished it. No distortion of lower symmetry was looked for, except any that an order of spins or orbitals brings, so the crystal may be unstable against one.", "The hull is built from a list of measured and predicted phases of these elements, in the same method. Most of those were relaxed by a learned potential and then loosely by DFT, which in a few left the potential's cell as it was.", "In our tests the cohesive energies of 22 transition metals missed by 0.4 eV per atom on average, and a compound carries its elements' errors in proportion.", "The states at the Fermi level are averaged over about 0.1 eV.", "A label such as Ti1 counts that element's sites, in the structure's order.", "Our list of phases has no other structure of this formula, so none was compared."], "structure": {"cell": {"a": 9.126, "b": 5.284, "c": 13.714, "beta": 102.73}, "sites": [["Ti", "8f", 0.1127, 0.079, 0.0897], ["Ti", "8f", 0.2184, 0.0858, 0.4102], ["Mo", "8f", 0.0595, 0.4147, 0.9206], ["Zn", "4e", 0, 0.8784, 0.25], ["Zn", "8f", 0.1479, 0.4346, 0.2489], ["C", "4c", 0.25, 0.25, 0], ["C", "8f", 0.0848, 0.2451, 0.5001]], "relaxed_in": "r²SCAN", "before_relaxation": {"source": "a calculated one from the Open Quantum Materials Database", "space_group": "C2/c", "cell": {"a": 9.157, "b": 5.3, "c": 13.825, "beta": 102.74}, "sites": [["Ti", "8f", 0.1126, 0.0795, 0.0889], ["Ti", "8f", 0.2184, 0.0857, 0.411], ["Mo", "8f", 0.0594, 0.4146, 0.9202], ["Zn", "4e", 0, 0.8838, 0.25], ["Zn", "8f", 0.151, 0.4323, 0.2489], ["C", "4c", 0.25, 0.25, 0], ["C", "8f", 0.0843, 0.2467, 0.5002]]}}, "values": {"formation_energy_eV_per_atom": -0.488, "energy_above_hull_meV_per_atom": 103, "cohesive_energy_eV_per_atom": 5.26, "band_gap_eV": 0.0, "states_at_fermi_level_per_eV_per_atom": 0.69, "unenhanced_sommerfeld_coefficient_mJ_per_K2_per_mol_of_atoms": 1.62, "density_g_per_cm3": 6.34, "volume_Å3_per_atom": 13.44, "magnetic_order": "none", "dimensions_of_bonding": 3, "is_polar": false, "nearest_neighbours_Å": {"Mo–C": 2.03, "Ti–C": 2.09, "Zn–Zn": 2.71}, "neighbours": {"Ti1 and Ti2": "3 C at 2.09 to 2.14 Å, 3 Zn at 2.83 to 2.85 Å, 4 Mo at 2.87 to 3.09 Å and 5 Ti at 2.96 to 3.09 Å", "Mo": "3 C (1 at 2.03 and 2 at 2.09 Å), 3 Zn (1 at 2.76 and 2 at 2.77 Å), 1 Mo at 2.79 Å and 8 Ti at 2.87 to 3.09 Å", "Zn1 and Zn2": "6 Zn (2 at 2.71 and 4 at 3.22 to 3.24 Å), 2 Mo at 2.76 to 2.77 Å and 4 Ti at 2.83 to 2.85 Å [anticuboctahedron]", "C1": "2 Mo at 2.03 Å and 4 Ti at 2.14 Å [CMo₂Ti₄ octahedron, angles 87 to 93°]", "C2": "2 Mo at 2.09 Å and 4 Ti (2 at 2.09, 1 at 2.13 and 1 at 2.14 Å) [CMo₂Ti₄ octahedron, angles 84 to 94°]"}, "lowest_mixture_of_other_formulas": [{"formula": "Ti6C5", "space_group": "C2/m", "share_of_atoms": 0.55, "formation_energy_eV_per_atom": -0.984, "structure_is_from": "Alexandria"}, {"formula": "MoZn3", "space_group": "Pm-3m", "share_of_atoms": 0.277, "formation_energy_eV_per_atom": -0.078, "structure_is_from": "OQMD"}, {"formula": "TiMo8", "space_group": "I4/mmm", "share_of_atoms": 0.11, "formation_energy_eV_per_atom": -0.084, "structure_is_from": "OQMD"}, {"formula": "TiZn2", "space_group": "P6_3/mmc", "share_of_atoms": 0.064, "formation_energy_eV_per_atom": -0.29, "structure_is_from": "the Materials Project"}], "energy_above_that_mixture_meV_per_atom": 103}, "notes_on_the_results": {"notes": ["Through its 3 C, each Ti shares edges with 2 Ti and 1 Mo, and corners with 5 Ti (Ti–C–Ti 91 to 180°) and 4 Mo. Through its 3 C, Mo shares edges with 2 Ti and 1 Mo, and corners with 8 Ti and 1 Mo (Mo–C–Mo 180°). That count leaves out Zn.", "The formation energy is relative to ω-Ti (lower in r²SCAN than its usual form), bcc Mo, hcp Zn and graphite.", "No lower state came from starting with parallel or opposed spins."]}, "run_times": {"relaxation_and_ground_state": ["The learned potential PET-MAD, first guess at the structure, which DFT may not use (24 atoms): 17 s on 4 vCPUs (AMD EPYC).", "r²SCAN single point, 13 runs: from 10 s (24 atoms, 36 k-points, spin-polarised) to 50 s (48 atoms, 48 k-points, spin-polarised, light settings) on 16 vCPUs (Intel Xeon), summing to 6.4 min.", "r²SCAN relaxation (24 atoms, 128 k-points, 5 steps): 39 s on 16 vCPUs (Intel Xeon).", "r²SCAN single point with band energies (24 atoms, 180 k-points, bands at 215 k-points): 62 s on 16 vCPUs (Intel Xeon).", "Together these used 2.2 vCPU-hours."]}}